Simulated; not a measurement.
{"formula": "YMgHg2", "space_group": "Fm-3m", "property": "orbital make-up of the electronic states", "method": {"name": "r²SCAN, with Löwdin's projections of the states", "program": "our DFT code", "known_error": "In our tests on 61 crystals, our DFT code and VASP agreed within 0.05 eV on a centre and 1 point on a share nine times in ten, but another choice of orbitals often changes a share by 10 to 60% of itself, and typically moves a centre by 0.1 eV, or by 0.3 for an early metal's d and 0.7 for a metal's p."}, "notes": ["Our DFT code projects the states on free atoms' orbitals, made orthogonal by Löwdin's method, and our own script averages over energy, so counts and shares are approximate.", "A shell's centre is the mean energy of the middle 80% of its filled states, over all its element's atoms, and its marks are the means around their 10% and 90% points. Its count includes its share of the bonds, so a formally empty shell has one too.", "Energies are from the Fermi level, and states are counted down to −17 eV. A shell may have gaps between its marks, so its centre is a mean and needn't be a level. Weight in a distant band can pull a mark far out, and the centre too.", "Densities of states are of both spins, and are converged to about 5%, except beside narrow peaks and in dips. Those at the Fermi level are averaged over about 0.1 eV, so beside a steep edge they take in its tail.", "The d shell of Y is wide enough to take in part of the neighbours' states, so its weight in the filled states and at the Fermi level can be too high.", "These states are calculated without spin–orbit coupling, which would split Hg 5d."], "caution": "Some of these results are doubtful; see the notes after them.", "structure": {"cell": {"a": 7.13}, "sites": [["Y", "4a", 0, 0, 0], ["Mg", "4b", 0.5, 0.5, 0.5], ["Hg", "8c", 0.25, 0.25, 0.25]], "relaxed_in": "r²SCAN", "starting_structure": "a calculated one from the Materials Project"}, "values": {"filled_shells": {"Y 4d": {"electrons_per_atom": 2.9, "centre_eV": -2.34, "lower_mark_eV": -6.9, "upper_mark_eV": -0.5}, "Hg 5d": {"electrons_per_atom": 9.9, "centre_eV": -7.98, "lower_mark_eV": -8.3, "upper_mark_eV": -7.5}}, "states_at_the_fermi_level_per_eV_per_atom": 0.29, "mean_states_per_eV_per_atom_in_ranges_from_the_fermi_level": {"−1.5 to 0 eV": 0.47, "−0.3 to 0 eV": 0.27, "0 to 0.3 eV": 0.4, "0 to 1.5 eV": 0.38}, "shares_at_the_fermi_level_percent": {"Y 4d": 43, "Hg 5d": 2, "the rest": 55}, "states_at_the_fermi_level_per_eV_per_atom_of_its_element": {"Y 4d": 0.5, "Hg 5d": 0.014}}, "ground_state": {"method": "r²SCAN", "program": "our DFT code", "energy_above_hull_meV_per_atom": 0, "magnetic_order": "none"}, "notes_on_the_results": {"notes": ["Within 1.5 eV of the Fermi level the density of states, per eV and atom and averaged over about 0.1 eV, is highest (0.67) at −1.30 eV. It stays above half of that from −1.83 to −0.48 eV, which reaches beyond those 1.5 eV. Within 1.5 eV of the Fermi level it is lowest (0.21) at +0.55 eV.", "The rest of the states lies in shells that aren't named, such as most elements' outer s, or in no orbital, as between the atoms. At the Fermi level it is so large that the named shells are a poor description. Most metals' empty p shells aren't projected on, so their neighbours' counts and shares take in part of that weight."]}, "run_times": {"this_property": ["Our DFT code, r²SCAN single point with density of states (4 atoms, 9×9×9 k-mesh, 16×16×16 k-mesh for the density of states): 7 s on 4 vCPUs (AMD EPYC)."]}}